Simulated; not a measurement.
{"formula": "C4H7BrINS2", "space_group": "Cc", "property": "Bader charges", "method": {"name": "r²SCAN+rVV10, with Bader's analysis of the density", "program": "our DFT code", "known_error": "In our tests on over 100 crystals, our DFT code's and VASP's mean charges of an element differed by 0.01 e in the median, and by about 0.3 e at most, in perchlorates, where our DFT code's match a calculation with all the electrons."}, "notes": ["Sites are numbered by element in the order of the structure's list, and are given only where an element's atoms differ by 0.05 e or more.", "A Bader charge is not an oxidation state: in a salt it's usually smaller, and in an alloy it also counts how the atoms share the space.", "Our own script averages the atoms' charges, and gives any maximum of the density on a bond between two like atoms of a non-metal or metalloid to those atoms.", "The values leave out spin–orbit coupling.", "The remaining notes are on the crystal's structure and ground state.", "In a crystal of molecules, the gap in r²SCAN+rVV10 was typically 35 to 45% narrower than by G₀W₀ in our tests."], "structure": {"cell": {"a": 15.274, "b": 5.824, "c": 12.001, "beta": 124.48}, "sites": [["C", "4a", 0, 0.0551, 0], ["C", "4a", 0.0308, 0.2161, 0.116], ["C", "4a", 0.3747, 0.1464, 0.3883], ["C", "4a", 0.398, 0.4084, 0.2474], ["H", "4a", 0.0469, 0.128, 0.2055], ["H", "4a", 0.0684, 0.0131, -0.0028], ["H", "4a", 0.0988, 0.322, 0.1429], ["H", "4a", 0.3144, 0.3819, 0.1677], ["H", "4a", 0.4151, 0.4083, 0.7579], ["H", "4a", 0.4475, 0.3189, 0.2218], ["H", "4a", 0.4645, 0.3943, 0.0041], ["N", "4a", 0.4215, 0.3243, 0.3753], ["S", "4a", 0.2832, 0.0142, 0.7525], ["S", "4a", 0.4179, 0.0913, 0.5539], ["I", "4a", 0.2073, 0.2844, 0.8496], ["Br", "4a", 0.1177, 0.4273, 0.4423]], "relaxed_in": "r²SCAN+rVV10", "starting_structure": "a measured one from the Crystallography Open Database"}, "values": {"mean_charges_e": {"C": 0.19, "H": 0.08, "N": -1.27, "S": 0.15, "I": 0.17, "Br": -0.51}, "charges_of_unlike_sites_e": {"C1": 0.34, "C2": -0.1, "C3": 0.22, "C4": 0.3, "S1": 0.08, "S2": 0.22}, "mean_basin_volumes_Å3": {"C": 8.7, "H": 5.9, "N": 10.4, "S": 26.4, "I": 41.6, "Br": 39.0}}, "ground_state": {"method": "r²SCAN+rVV10", "program": "our DFT code", "energy_above_hull_meV_per_atom": 165, "magnetic_order": "none"}, "notes_on_the_results": {"notes": ["The remaining notes are on the crystal's structure and ground state.", "Its volume ends 6% smaller than in the measured structure from which it began. The calculation leaves out thermal and zero-point expansion."]}, "run_times": {"this_property": ["Our DFT code, r²SCAN+rVV10 single point with Bader charges (32 atoms, 108 k-points): 33 s on 16 vCPUs (AMD EPYC)."]}}